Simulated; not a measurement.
{"formula": "MnCO3", "space_group": "R-3c", "property": "relaxed structure and ground state", "method": {"name": "LDA", "program": "dft", "in_general": "The crystal is relaxed with density functional theory in a plane-wave PAW code, using LDA, the local density approximation, with spin. DFT starts from a learned potential's guess (PET-MAD or PET-OMat) where that lies near the starting structure, and from the starting structure too where the guess goes far. A few collinear magnetic orders are tried wherever a moment survives, and the relaxation keeps the starting symmetry unless such an order lowers it. All this is at 0 K, for perfectly ordered crystals, without zero-point energy, spin–orbit coupling, a Hubbard U or long-range dispersion forces.", "caveats": ["Its PAW files were made for PBE, and in tests two programs' LDA formation energies typically differed by 0.01 eV per atom, and by 0.02 in oxides."]}, "structure": {"cell": {"a": 4.683, "c": 14.969}, "sites": [["Mn", "6b", 0, 0, 0], ["C", "6a", 0, 0, 0.25], ["O", "18e", 0.2741, 0, 0.25]], "relaxed_in": "LDA", "starting_structure": "a measured one from the Crystallography Open Database", "before_relaxation": {"space_group": "R-3c", "cell": {"a": 4.773, "c": 15.642}, "sites": [["Mn", "6b", 0, 0, 0], ["C", "6a", 0, 0, 0.25], ["O", "18e", 0.2695, 0, 0.25]]}}, "values": {"volume_Å3_per_atom": 9.48, "density_g_per_cm3": 4.03, "formation_energy_eV_per_atom": -1.56, "band_gap_eV": 1.52, "least_direct_gap_eV": 1.54, "magnetic_order": "antiferromagnetic", "net_spin_moment_μB_per_formula_unit": 0.0, "largest_atomic_spin_moment_μB": 4.0}, "measured": ["Measured at an unlisted temperature: a = 4.773 Å and c = 15.642 Å (Maslen et al., Acta Crystallographica B, 1995; COD 2101387). The relaxed volume is 7.9% smaller. In the measured cell, the relaxed fractional coordinates put every atom within 0.03 Å of its measured place."], "notes_on_the_results": {"notes": ["Relaxed MnCO₃: space group R-3c, 10 atoms in the primitive cell, 9.48 Å³ per atom, 4.03 g/cm³", "Neighbours: Mn has 6 O at 2.12 Å [MnO₆ octahedron]. C has 3 O at 1.28 Å. O has 1 C at 1.28 Å and 2 Mn at 2.12 Å. The shortest Mn–Mn distance is 3.68 Å.", "Formation energy: −1.560 eV per atom, from α-Mn (space group I-43m), graphite (space group P6_3/mmc) and O₂ molecules.", "Magnetism: antiferromagnetic, with no net moment. Spins are opposed in all of the Mn–Mn pairs at 3.68 Å and in none at 4.68 Å. The spins form alternating (001) layers, 2.5 Å apart. The moments within atomic spheres, whose radii are about 0.4 of each atom's shortest bond and so grow with it, are Mn ±4.00 μB.", "This is the lowest state found from six collinear starts. On the structure relaxed from parallel spins, rougher runs with fewer k-points give the states these energies in meV per Mn, by the share of Mn–Mn pairs that are opposed: this order (all at 3.70 Å and none at 4.71 Å), −78; 2/3 at 3.70 Å and 2/3 at 4.71 Å, −55; half at 3.70 Å and 2/3 at 4.71 Å, −50; 1/3 at 3.70 Å and 2/3 at 4.71 Å, −44; parallel, 0. With each relaxed and with the full k-points, this state lies 82 meV per Mn below parallel spins. The list leaves out further states, from −41 up.", "Band gap (LDA): 1.52 eV, indirect, from the zone-boundary point k = (0.5, 0, 0.5) to the zone-boundary point k = (0, 0, 1.5). The least direct gap is 1.54 eV, at the zone-boundary point k = (0, 0, 1.5). Here k is in the reciprocal axes of the conventional cell."]}, "run_times": {"this_calculation": ["LDA single point, 11 runs (spin-polarised): from 6 s (10 atoms, 108 k-points) to 20 s (10 atoms, 448 k-points) on 4 vCPUs (Intel Xeon), summing to 2.2 min.", "LDA relaxation, 2 runs (10 atoms, 108 k-points, spin-polarised, 5 steps): 28 to 30 s each on 4 vCPUs (Intel Xeon).", "LDA single point with band energies (10 atoms, 448 k-points, bands at 140 k-points, spin-polarised): 7 s on 16 vCPUs (Intel Xeon).", "LDA single point with band energies (10 atoms, 448 k-points, bands at 51 k-points, spin-polarised): 23 s on 4 vCPUs (Intel Xeon).", "Together these used 16 vCPU-minutes."]}}